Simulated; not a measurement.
{"formula": "AgMg2F5", "space_group": "Cmcm", "property": "electronic permittivity and Born charges", "method": {"name": "HSE06 perturbation theory, with the ions held, on the structure from r²SCAN", "program": "dft", "known_error": "In our tests of HSE06 on 19 crystals without moments, the electronic permittivity was typically 2% from the measured one, and at worst 35% too low."}, "notes": ["The indices and the reflectance, at normal incidence, hold well below the gap and above the vibrations, and the polarisability is by Clausius and Mossotti's relation. A single permittivity is a mean over directions, and the single index and the reflectance follow from the mean electronic permittivity. The principal indices are listed lowest first, and the birefringence is their spread.", "Tensors have x along a and y in the plane of a and b, and a Born tensor is that of the atom at its site's listed position, with a row for each direction of the field. An element's sites are numbered in the structure's order.", "The structure's stability wasn't tested in HSE06.", "The remaining notes are on the crystal's structure and ground state.", "r²SCAN puts Cu's and Ag's filled d levels too high, so such a compound's gap is typically 1 to 2 eV too narrow, and can close."], "values": {"electronic_permittivity": 2.16, "refractive_index": 1.47, "principal_refractive_indices": [1.463, 1.467, 1.476], "birefringence": 0.014, "reflectance_below_the_gap": 0.036, "electronic_polarisability_Å3_per_formula_unit": 6.57, "electronic_permittivity_tensor": [[2.18, 0, 0], [0, 2.15, 0], [0, 0, 2.14]], "born_charges_e": [{"site": "Ag", "mean": 1.31, "tensor": [[1.63, 0, 0], [0, 1.09, 0], [0, 0, 1.21]]}, {"site": "Mg", "mean": 2.06, "tensor": [[1.98, 0, 0], [0, 2.1, -0.01], [0, 0.02, 2.1]]}, {"site": "F1", "mean": -1.09, "tensor": [[-0.77, 0, 0], [0, -1.29, 0], [0, 0, -1.2]]}, {"site": "F2", "mean": -1.07, "tensor": [[-1.24, 0, 0], [0, -1.03, 0.09], [0, 0.09, -0.94]]}, {"site": "F3", "mean": -1.1, "tensor": [[-1.17, 0, 0], [0, -0.96, -0.03], [0, 0, -1.17]]}]}, "structure": {"cell": {"a": 3.897, "b": 10.141, "c": 10.009}, "sites": [["Ag", "4c", 0, 0.0675, 0.25], ["Mg", "8f", 0, 0.357, 0.0604], ["F", "4c", 0, 0.308, 0.25], ["F", "8f", 0, 0.1759, 0.5348], ["F", "8f", 0, 0.4547, 0.6134]], "relaxed_in": "r²SCAN", "starting_structure": "a calculated one from the Alexandria database"}, "ground_state": {"method": "r²SCAN", "program": "dft", "energy_above_hull_meV_per_atom": 51, "magnetic_order": "none"}, "run_times": {"this_property": ["HSE06 single point (16 atoms, 24 k-points): 13 s on 16 vCPUs (AMD EPYC).", "HSE06 DFPT permittivity and Born charges with their ground state (16 atoms, 24 k-points, further k-points of its own for the field's response): 52 s on 16 vCPUs (AMD EPYC).", "Together these used 17 vCPU-minutes."]}}